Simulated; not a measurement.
{"material": "amorphous Si₀.₈La₀.₂O₁.₃₈N₀.₃₅ on GaN", "family": "amorphous insulators on GaN and silicon carbide", "design": {"channel": "GaN", "host": "Si", "guest": "La", "share": 0.2, "nitrogen": 0.2}, "what": "one periodic stack of amorphous Si₀.₈La₀.₂O₁.₃₈N₀.₃₅ and GaN(0001), with two interfaces", "formula": "Ga120La9H18N137O69Si36", "method": "Quenched from the melt with the learned potential PET-MAD, and partly relaxed in r²SCAN with the channel's inner planes held. The barriers use this stack's line-up, HSE06 edges for the channel, and dielectric-dependent PBE0 edges for the vibrating glass. The channel is two mirrored halves, whose backs are capped with hydrogen and face each other across a gap.", "check_against_measurements": {"summary": "Barriers for holes were compared with 18 photoemission values from three groups, mostly of simple oxides on GaN. A change of insulator within one group's values was 0.63 eV off, against 1.03 eV for predicting no change, but among the metal oxides alone it was hardly better than predicting no change. Barriers for electrons failed the same check (1.6 eV off, no better than no change), and oxynitrides, the interface's own dipole and the other properties are unchecked.", "properties": {"barrier for holes": {"bar": "missed, with an error in a change of 0.63 eV, where 0.5 was allowed and predicting no change gives 1.03", "least_change_taken_as_resolved": "0.65 eV"}}, "failed": {"barrier for electrons": "an error in a change of 1.63 eV, against a bar of 0.50 and 1.60 for predicting no change"}}, "known_limit": "Against 12 measured cases on GaN and SiC, ten of this method's conduction edges were within about 0.8 eV, as often high as low. MgO's was about 3 eV too low, and that of an oxide of Al and Ti 1.5 eV too high. So a change in the barrier for electrons between insulators was no better than predicting none.", "caveats": ["By our own rule, a cell is partly crystallised if its cations' strongest Bragg peak is over half a perfect crystal's. Glassy ones have 0.15 to 0.4 of it, and some lie between.", "The hybrid's gaps of these glasses can miss those of real films by about 2 eV either way. Silica's is 9.9 eV against a measured 8.9 (Afanas'ev and Stesmans, 2000), and MgO's barriers on GaN are 2.3 eV for holes and 0.1 for electrons, against a measured 1.2 and 2.8 (Supardan and colleagues, 2019)."], "against_photoemission": "This very pair wasn't compared. In the check's SiO₂ on GaN, the barrier for holes is within 0.1 eV of the median of 2 series of measurements (whose values span 1.2 eV). Nitrogen moves the valence edge, and this design may miss by another amount.", "quench_ps": 13.8, "partly_crystallised": false, "strongest_bragg_peak_of_the_cations": 0.157, "barriers_ev": {"electrons": 2.617, "holes": 0.779}, "r2scan_gap_at_one_k_point_ev": 1.1, "largest_force_left_ev_angstrom": 0.054, "structure_from_learned_potential": {"lattice_angstrom": [[9.567, 5.524, 0.0], [-9.567, 5.524, 0.0], [0.0, 0.0, 47.344]], "sites_fractional": [["Ga", 0.9963, 0.4919, 0.59], ["Ga", 0.16, 0.8243, 0.591], ["Ga", 0.998, 0.9896, 0.5933], ["Ga", 0.1615, 0.329, 0.5922], ["Ga", 0.3244, 0.6618, 0.5917], ["Ga", 0.3287, 0.1612, 0.5926], ["Ga", 0.4909, 0.4907, 0.5928], ["Ga", 0.6599, 0.8243, 0.592], ["Ga", 0.4962, 0.99, 0.5991], ["Ga", 0.6625, 0.3217, 0.5923], ["Ga", 0.8261, 0.6531, 0.5912], ["Ga", 0.8306, 0.1621, 0.5895], ["N", 0.1581, 0.6612, 0.5773], ["N", 0.3282, 0.9929, 0.5812], ["N", 0.1604, 0.159, 0.5795], ["N", 0.3283, 0.4953, 0.5785], ["N", 0.4949, 0.8282, 0.5795], ["N", 0.4973, 0.327, 0.5797], ["N", 0.66, 0.6562, 0.5795], ["N", 0.832, 0.9919, 0.5798], ["N", 0.659, 0.1548, 0.5794], ["N", 0.8281, 0.4881, 0.5775], ["N", 0.9936, 0.8239, 0.5791], ["N", 0.9986, 0.3288, 0.5772], ["Ga", 0.1659, 0.6662, 0.5367], ["Ga", 0.3341, 0.9993, 0.5388], ["Ga", 0.1658, 0.1657, 0.538], ["Ga", 0.3329, 0.4997, 0.5376], ["Ga", 0.4994, 0.834, 0.5385], ["Ga", 0.5001, 0.333, 0.538], ["Ga", 0.6653, 0.6651, 0.5378], ["Ga", 0.8335, 0.9985, 0.5378], ["Ga", 0.6644, 0.1645, 0.5382], ["Ga", 0.8326, 0.4981, 0.537], ["Ga", 0.9995, 0.8324, 0.5375], ["Ga", 0.0005, 0.3332, 0.5367], ["N", 0.0, 0.5, 0.5243], ["N", 0.1667, 0.8333, 0.5243], ["N", 0.0, 0.0, 0.5243], ["N", 0.1667, 0.3333, 0.5243], ["N", 0.3333, 0.6667, 0.5243], ["N", 0.3333, 0.1667, 0.5243], ["N", 0.5, 0.5, 0.5243], ["N", 0.6667, 0.8333, 0.5243], ["N", 0.5, 0.0, 0.5243], ["N", 0.6667, 0.3333, 0.5243], ["N", 0.8333, 0.6667, 0.5243], ["N", 0.8333, 0.1667, 0.5243], ["Ga", 0.0, 0.5, 0.4829], ["Ga", 0.1667, 0.8333, 0.4829], ["Ga", 0.0, 0.0, 0.4829], ["Ga", 0.1667, 0.3333, 0.4829], ["Ga", 0.3333, 0.6667, 0.4829], ["Ga", 0.3333, 0.1667, 0.4829], ["Ga", 0.5, 0.5, 0.4829], ["Ga", 0.6667, 0.8333, 0.4829], ["Ga", 0.5, 0.0, 0.4829], ["Ga", 0.6667, 0.3333, 0.4829], ["Ga", 0.8333, 0.6667, 0.4829], ["Ga", 0.8333, 0.1667, 0.4829], ["N", 0.1667, 0.6667, 0.4694], ["N", 0.3333, 1.0, 0.4694], ["N", 0.1667, 0.1667, 0.4694], ["N", 0.3333, 0.5, 0.4694], ["N", 0.5, 0.8333, 0.4694], ["N", 0.5, 0.3333, 0.4694], ["N", 0.6667, 0.6667, 0.4694], ["N", 0.8333, 1.0, 0.4694], ["N", 0.6667, 0.1667, 0.4694], ["N", 0.8333, 0.5, 0.4694], ["N", 0.0, 0.8333, 0.4694], ["N", 1.0, 0.3333, 0.4694], ["Ga", 0.1667, 0.6667, 0.4281], ["Ga", 0.3333, 1.0, 0.4281], ["Ga", 0.1667, 0.1667, 0.4281], ["Ga", 0.3333, 0.5, 0.4281], ["Ga", 0.5, 0.8333, 0.4281], ["Ga", 0.5, 0.3333, 0.4281], ["Ga", 0.6667, 0.6667, 0.4281], ["Ga", 0.8333, 1.0, 0.4281], ["Ga", 0.6667, 0.1667, 0.4281], ["Ga", 0.8333, 0.5, 0.4281], ["Ga", 0.0, 0.8333, 0.4281], ["Ga", 1.0, 0.3333, 0.4281], ["N", 0.0, 0.5, 0.4145], ["N", 0.1667, 0.8333, 0.4145], ["N", 0.0, 0.0, 0.4145], ["N", 0.1667, 0.3333, 0.4145], ["N", 0.3333, 0.6667, 0.4145], ["N", 0.3333, 0.1667, 0.4145], ["N", 0.5, 0.5, 0.4145], ["N", 0.6667, 0.8333, 0.4145], ["N", 0.5, 0.0, 0.4145], ["N", 0.6667, 0.3333, 0.4145], ["N", 0.8333, 0.6667, 0.4145], ["N", 0.8333, 0.1667, 0.4145], ["Ga", 0.0, 0.5, 0.3732], ["Ga", 0.1667, 0.8333, 0.3732], ["Ga", 0.0, 0.0, 0.3732], ["Ga", 0.1667, 0.3333, 0.3732], ["Ga", 0.3333, 0.6667, 0.3732], ["Ga", 0.3333, 0.1667, 0.3732], ["Ga", 0.5, 0.5, 0.3732], ["Ga", 0.6667, 0.8333, 0.3732], ["Ga", 0.5, 0.0, 0.3732], ["Ga", 0.6667, 0.3333, 0.3732], ["Ga", 0.8333, 0.6667, 0.3732], ["Ga", 0.8333, 0.1667, 0.3732], ["N", 0.1667, 0.6667, 0.3597], ["N", 0.3333, 1.0, 0.3597], ["N", 0.1667, 0.1667, 0.3597], ["N", 0.3333, 0.5, 0.3597], ["N", 0.5, 0.8333, 0.3597], ["N", 0.5, 0.3333, 0.3597], ["N", 0.6667, 0.6667, 0.3597], ["N", 0.8333, 1.0, 0.3597], ["N", 0.6667, 0.1667, 0.3597], ["N", 0.8333, 0.5, 0.3597], ["N", 0.0, 0.8333, 0.3597], ["N", 1.0, 0.3333, 0.3597], ["H", 0.3333, 1.0, 0.3381], ["H", 0.1667, 0.1667, 0.3381], ["H", 0.3333, 0.5, 0.3381], ["H", 0.5, 0.8333, 0.3381], ["H", 0.6667, 0.6667, 0.3381], ["H", 0.6667, 0.1667, 0.3381], ["H", 0.8333, 0.5, 0.3381], ["H", 0.0, 0.8333, 0.3381], ["H", 1.0, 0.3333, 0.3381], ["Ga", 0.9995, 0.5098, 0.0017], ["Ga", 0.1694, 0.8415, 0.0015], ["Ga", 0.0059, 0.012, 0.9985], ["Ga", 0.1712, 0.3485, 0.9997], ["Ga", 0.3356, 0.673, 0.0028], ["Ga", 0.3362, 0.1725, 0.0044], ["Ga", 0.5081, 0.5043, 0.0002], ["Ga", 0.6607, 0.8421, 0.9965], ["Ga", 0.4983, 0.0067, 0.002], ["Ga", 0.6707, 0.336, 0.9999], ["Ga", 0.8411, 0.6758, 0.0028], ["Ga", 0.8389, 0.1744, 0.9983], ["N", 0.1655, 0.6718, 0.0148], ["N", 0.3344, 0.0039, 0.0159], ["N", 0.1692, 0.1797, 0.0134], ["N", 0.3419, 0.5066, 0.0138], ["N", 0.5011, 0.8412, 0.0144], ["N", 0.5063, 0.339, 0.0144], ["N", 0.6704, 0.6778, 0.0116], ["N", 0.8332, 0.0036, 0.0113], ["N", 0.6698, 0.1667, 0.0133], ["N", 0.8331, 0.503, 0.0152], ["N", 0.005, 0.8476, 0.0143], ["N", 0.002, 0.3428, 0.013], ["Ga", 0.1661, 0.6671, 0.0557], ["Ga", 0.3335, 0.9996, 0.0563], ["Ga", 0.1659, 0.168, 0.0549], ["Ga", 0.3345, 0.5, 0.0551], ["Ga", 0.5013, 0.8347, 0.0553], ["Ga", 0.5019, 0.3347, 0.0554], ["Ga", 0.6669, 0.6689, 0.0542], ["Ga", 0.8329, 0.9999, 0.0535], ["Ga", 0.6676, 0.1666, 0.0547], ["Ga", 0.8331, 0.4996, 0.0557], ["Ga", 0.0011, 0.836, 0.0552], ["Ga", 0.0, 0.3342, 0.0547], ["N", 0.0, 0.5, 0.0684], ["N", 0.1667, 0.8333, 0.0684], ["N", 0.0, 0.0, 0.0684], ["N", 0.1667, 0.3333, 0.0684], ["N", 0.3333, 0.6667, 0.0684], ["N", 0.3333, 0.1667, 0.0684], ["N", 0.5, 0.5, 0.0684], ["N", 0.6667, 0.8333, 0.0684], ["N", 0.5, 0.0, 0.0684], ["N", 0.6667, 0.3333, 0.0684], ["N", 0.8333, 0.6667, 0.0684], ["N", 0.8333, 0.1667, 0.0684], ["Ga", 0.0, 0.5, 0.1097], ["Ga", 0.1667, 0.8333, 0.1097], ["Ga", 0.0, 0.0, 0.1097], ["Ga", 0.1667, 0.3333, 0.1097], ["Ga", 0.3333, 0.6667, 0.1097], ["Ga", 0.3333, 0.1667, 0.1097], ["Ga", 0.5, 0.5, 0.1097], ["Ga", 0.6667, 0.8333, 0.1097], ["Ga", 0.5, 0.0, 0.1097], ["Ga", 0.6667, 0.3333, 0.1097], ["Ga", 0.8333, 0.6667, 0.1097], ["Ga", 0.8333, 0.1667, 0.1097], ["N", 0.1667, 0.6667, 0.1232], ["N", 0.3333, 1.0, 0.1232], ["N", 0.1667, 0.1667, 0.1232], ["N", 0.3333, 0.5, 0.1232], ["N", 0.5, 0.8333, 0.1232], ["N", 0.5, 0.3333, 0.1232], ["N", 0.6667, 0.6667, 0.1232], ["N", 0.8333, 1.0, 0.1232], ["N", 0.6667, 0.1667, 0.1232], ["N", 0.8333, 0.5, 0.1232], ["N", 0.0, 0.8333, 0.1232], ["N", 1.0, 0.3333, 0.1232], ["Ga", 0.1667, 0.6667, 0.1646], ["Ga", 0.3333, 1.0, 0.1646], ["Ga", 0.1667, 0.1667, 0.1646], ["Ga", 0.3333, 0.5, 0.1646], ["Ga", 0.5, 0.8333, 0.1646], ["Ga", 0.5, 0.3333, 0.1646], ["Ga", 0.6667, 0.6667, 0.1646], ["Ga", 0.8333, 1.0, 0.1646], ["Ga", 0.6667, 0.1667, 0.1646], ["Ga", 0.8333, 0.5, 0.1646], ["Ga", 0.0, 0.8333, 0.1646], ["Ga", 1.0, 0.3333, 0.1646], ["N", 0.0, 0.5, 0.1781], ["N", 0.1667, 0.8333, 0.1781], ["N", 0.0, 0.0, 0.1781], ["N", 0.1667, 0.3333, 0.1781], ["N", 0.3333, 0.6667, 0.1781], ["N", 0.3333, 0.1667, 0.1781], ["N", 0.5, 0.5, 0.1781], ["N", 0.6667, 0.8333, 0.1781], ["N", 0.5, 0.0, 0.1781], ["N", 0.6667, 0.3333, 0.1781], ["N", 0.8333, 0.6667, 0.1781], ["N", 0.8333, 0.1667, 0.1781], ["Ga", 0.0, 0.5, 0.2194], ["Ga", 0.1667, 0.8333, 0.2194], ["Ga", 0.0, 0.0, 0.2194], ["Ga", 0.1667, 0.3333, 0.2194], ["Ga", 0.3333, 0.6667, 0.2194], ["Ga", 0.3333, 0.1667, 0.2194], ["Ga", 0.5, 0.5, 0.2194], ["Ga", 0.6667, 0.8333, 0.2194], ["Ga", 0.5, 0.0, 0.2194], ["Ga", 0.6667, 0.3333, 0.2194], ["Ga", 0.8333, 0.6667, 0.2194], ["Ga", 0.8333, 0.1667, 0.2194], ["N", 0.1667, 0.6667, 0.233], ["N", 0.3333, 1.0, 0.233], ["N", 0.1667, 0.1667, 0.233], ["N", 0.3333, 0.5, 0.233], ["N", 0.5, 0.8333, 0.233], ["N", 0.5, 0.3333, 0.233], ["N", 0.6667, 0.6667, 0.233], ["N", 0.8333, 1.0, 0.233], ["N", 0.6667, 0.1667, 0.233], ["N", 0.8333, 0.5, 0.233], ["N", 0.0, 0.8333, 0.233], ["N", 1.0, 0.3333, 0.233], ["H", 0.3333, 1.0, 0.2545], ["H", 0.1667, 0.1667, 0.2545], ["H", 0.3333, 0.5, 0.2545], ["H", 0.5, 0.8333, 0.2545], ["H", 0.6667, 0.6667, 0.2545], ["H", 0.6667, 0.1667, 0.2545], ["H", 0.8333, 0.5, 0.2545], ["H", 0.0, 0.8333, 0.2545], ["H", 1.0, 0.3333, 0.2545], ["N", 0.4175, 0.8957, 0.772], ["O", 0.9948, 0.7124, 0.9164], ["Si", 0.8054, 0.9748, 0.8843], ["Si", 0.5502, 0.0399, 0.7866], ["O", 0.3872, 0.6668, 0.8721], ["O", 0.4422, 0.0889, 0.857], ["O", 0.6169, 0.6191, 0.7544], ["O", 0.1615, 0.6486, 0.6793], ["Si", 0.4082, 0.6026, 0.8426], ["O", 0.4721, 0.3873, 0.7225], ["O", 0.409, 0.828, 0.9152], ["O", 0.7392, 0.8381, 0.8398], ["Si", 0.0297, 0.7068, 0.9493], ["O", 0.5434, 0.5533, 0.9097], ["Si", 0.8706, 0.6271, 0.6949], ["O", 0.8546, 0.8533, 0.7355], ["O", 0.3146, 0.3026, 0.6777], ["O", 0.7425, 0.7386, 0.9412], ["O", 0.6691, 0.4057, 0.754], ["O", 0.0798, 0.2291, 0.9158], ["O", 0.7339, 0.8378, 0.7866], ["O", 0.5722, 0.3477, 0.874], ["O", 0.1829, 0.9712, 0.6746], ["O", 0.9384, 0.9599, 0.8731], ["O", 0.303, 0.0614, 0.9181], ["Si", 0.4545, 0.3721, 0.8585], ["N", 0.9556, 0.2703, 0.6779], ["Si", 0.3071, 0.0054, 0.9486], ["O", 0.7051, 0.3161, 0.9639], ["O", 0.6219, 0.8307, 0.6872], ["O", 0.1877, 0.4067, 0.9611], ["Si", 0.3922, 0.1216, 0.8271], ["O", 0.0488, 0.5558, 0.9569], ["N", 0.6583, 0.8155, 0.8933], ["N", 0.1215, 0.3804, 0.7752], ["O", 0.1106, 0.7733, 0.635], ["O", 0.6927, 0.3333, 0.6315], ["O", 0.4679, 0.9334, 0.7124], ["Si", 0.0977, 0.3433, 0.7413], ["Si", 0.872, 0.8217, 0.8517], ["N", 0.1532, 0.3241, 0.6333], ["La", 0.0321, 0.6416, 0.8452], ["N", 0.9764, 0.8124, 0.8283], ["O", 0.7964, 0.3169, 0.721], ["La", 0.3053, 0.2717, 0.9268], ["O", 0.6298, 0.1679, 0.8999], ["Si", 0.7417, 0.3097, 0.7533], ["N", 0.4804, 0.7229, 0.8164], ["Si", 0.345, 0.3948, 0.7067], ["O", 0.315, 0.3075, 0.8782], ["Si", 0.6067, 0.9177, 0.7125], ["Si", 0.7698, 0.1525, 0.8338], ["O", 0.829, 0.6118, 0.6286], ["Si", 0.6428, 0.5706, 0.9371], ["O", 0.706, 0.2444, 0.8461], ["La", 0.0902, 0.0068, 0.7325], ["O", 0.9912, 0.6465, 0.7174], ["O", 0.0986, 0.4721, 0.7234], ["Si", 0.0013, 0.3187, 0.645], ["Si", 0.0572, 0.8698, 0.6547], ["O", 0.7377, 0.51, 0.923], ["O", 0.0809, 0.9615, 0.7768], ["Si", 0.6486, 0.8503, 0.8133], ["O", 0.2405, 0.9938, 0.8207], ["Si", 0.8655, 0.2293, 0.7072], ["Si", 0.1235, 0.621, 0.7128], ["Si", 0.9979, 0.3895, 0.7939], ["O", 0.7259, 0.5831, 0.7101], ["La", 0.433, 0.0941, 0.6687], ["O", 0.0703, 0.095, 0.8222], ["O", 0.2603, 0.4742, 0.8323], ["Si", 0.8551, 0.6016, 0.8985], ["Si", 0.2991, 0.3174, 0.6435], ["O", 0.3397, 0.1464, 0.9666], ["La", 0.3046, 0.6372, 0.7823], ["O", 0.7327, 0.0709, 0.7027], ["O", 0.0332, 0.0607, 0.9602], ["N", 0.5217, 0.5484, 0.8541], ["O", 0.4394, 0.4628, 0.6321], ["O", 0.5331, 0.4817, 0.9614], ["Si", 0.7161, 0.7922, 0.7538], ["N", 0.3305, 0.6867, 0.9636], ["O", 0.6449, 0.1459, 0.7608], ["Si", 0.5877, 0.2076, 0.871], ["O", 0.0787, 0.5499, 0.8059], ["O", 0.4442, 0.9793, 0.9601], ["Si", 0.3566, 0.9008, 0.7397], ["O", 0.8154, 0.0974, 0.8626], ["N", 0.4914, 0.9971, 0.6381], ["N", 0.6614, 0.0174, 0.8115], ["O", 0.6623, 0.8145, 0.6306], ["O", 0.892, 0.6571, 0.9674], ["O", 0.2084, 0.5633, 0.9141], ["Si", 0.624, 0.6517, 0.8814], ["La", 0.8087, 0.3138, 0.9266], ["Si", 0.8275, 0.4762, 0.6413], ["O", 0.872, 0.1856, 0.6276], ["O", 0.9498, 0.2042, 0.7333], ["N", 0.7941, 0.6779, 0.8753], ["O", 0.8398, 0.4962, 0.6751], ["La", 0.8101, 0.9886, 0.6583], ["O", 0.6148, 0.8505, 0.7419], ["La", 0.4566, 0.6683, 0.6579], ["O", 0.244, 0.7294, 0.7344], ["Si", 0.4492, 0.8365, 0.9484], ["O", 0.4018, 0.275, 0.8299], ["N", 0.1696, 0.8527, 0.961], ["Si", 0.1437, 0.6419, 0.6446], ["Si", 0.9675, 0.1305, 0.9396], ["O", 0.9968, 0.9463, 0.6336], ["O", 0.211, 0.3029, 0.7278], ["O", 0.3199, 0.1899, 0.6313], ["N", 0.6103, 0.8641, 0.9572], ["Si", 0.1976, 0.5485, 0.9483], ["O", 0.4997, 0.1373, 0.8026], ["O", 0.9253, 0.2729, 0.8206], ["Si", 0.6217, 0.4985, 0.7358], ["O", 0.2013, 0.7413, 0.8758], ["O", 0.2893, 0.9945, 0.7318], ["La", 0.1075, 0.2483, 0.8535], ["O", 0.3744, 0.547, 0.7006], ["Si", 0.7019, 0.8545, 0.9294], ["Si", 0.2999, 0.705, 0.8937], ["N", 0.9917, 0.4785, 0.6336], ["O", 0.8943, 0.495, 0.8838], ["N", 0.2837, 0.6586, 0.6297], ["O", 0.9271, 0.7714, 0.6767], ["N", 0.8292, 0.0182, 0.9194], ["O", 0.8971, 0.2015, 0.96], ["Si", 0.0856, 0.9652, 0.8106], ["O", 0.8657, 0.3751, 0.7761]]}, "structure_after_r2scan": {"lattice_angstrom": [[9.567, 5.524, 0.0], [-9.567, 5.524, 0.0], [0.0, 0.0, 47.344]], "sites_fractional": [["Ga", 0.9984, 0.4925, 0.5902], ["Ga", 0.1621, 0.8248, 0.5913], ["Ga", 0.9999, 0.9897, 0.5931], ["Ga", 0.1637, 0.3293, 0.5922], ["Ga", 0.3268, 0.6624, 0.592], ["Ga", 0.3307, 0.1617, 0.5925], ["Ga", 0.4931, 0.4915, 0.5926], ["Ga", 0.6624, 0.8262, 0.5921], ["Ga", 0.4974, 0.9914, 0.599], ["Ga", 0.6646, 0.3225, 0.5924], ["Ga", 0.828, 0.6537, 0.5913], ["Ga", 0.8326, 0.1629, 0.5895], ["N", 0.1601, 0.6618, 0.5775], ["N", 0.329, 0.9935, 0.5808], ["N", 0.1621, 0.1594, 0.5793], ["N", 0.3302, 0.4956, 0.5784], ["N", 0.4969, 0.8289, 0.5795], ["N", 0.4994, 0.3278, 0.5795], ["N", 0.6621, 0.6572, 0.5795], ["N", 0.8345, 0.993, 0.5796], ["N", 0.6617, 0.1563, 0.5793], ["N", 0.8304, 0.4889, 0.5775], ["N", 0.9954, 0.8238, 0.579], ["N", 0.0009, 0.3299, 0.5772], ["Ga", 0.1661, 0.6663, 0.5369], ["Ga", 0.334, 0.9994, 0.5388], ["Ga", 0.166, 0.1658, 0.538], ["Ga", 0.333, 0.4999, 0.5377], ["Ga", 0.4996, 0.8341, 0.5386], ["Ga", 0.5004, 0.3331, 0.5381], ["Ga", 0.6655, 0.6653, 0.538], ["Ga", 0.8338, 0.9986, 0.5379], ["Ga", 0.6647, 0.1646, 0.5383], ["Ga", 0.8328, 0.4982, 0.5371], ["Ga", 0.9997, 0.8324, 0.5377], ["Ga", 0.0008, 0.3334, 0.5368], ["N", 0.0, 0.5, 0.5243], ["N", 0.1667, 0.8333, 0.5243], ["N", 0.0, 0.0, 0.5243], ["N", 0.1667, 0.3333, 0.5243], ["N", 0.3333, 0.6667, 0.5243], ["N", 0.3333, 0.1667, 0.5243], ["N", 0.5, 0.5, 0.5243], ["N", 0.6667, 0.8333, 0.5243], ["N", 0.5, 0.0, 0.5243], ["N", 0.6667, 0.3333, 0.5243], ["N", 0.8333, 0.6667, 0.5243], ["N", 0.8333, 0.1667, 0.5243], ["Ga", 0.0, 0.5, 0.4829], ["Ga", 0.1667, 0.8333, 0.4829], ["Ga", 0.0, 0.0, 0.4829], ["Ga", 0.1667, 0.3333, 0.4829], ["Ga", 0.3333, 0.6667, 0.4829], ["Ga", 0.3333, 0.1667, 0.4829], ["Ga", 0.5, 0.5, 0.4829], ["Ga", 0.6667, 0.8333, 0.4829], ["Ga", 0.5, 0.0, 0.4829], ["Ga", 0.6667, 0.3333, 0.4829], ["Ga", 0.8333, 0.6667, 0.4829], ["Ga", 0.8333, 0.1667, 0.4829], ["N", 0.1667, 0.6667, 0.4694], ["N", 0.3333, 1.0, 0.4694], ["N", 0.1667, 0.1667, 0.4694], ["N", 0.3333, 0.5, 0.4694], ["N", 0.5, 0.8333, 0.4694], ["N", 0.5, 0.3333, 0.4694], ["N", 0.6667, 0.6667, 0.4694], ["N", 0.8333, 1.0, 0.4694], ["N", 0.6667, 0.1667, 0.4694], ["N", 0.8333, 0.5, 0.4694], ["N", 0.0, 0.8333, 0.4694], ["N", 1.0, 0.3333, 0.4694], ["Ga", 0.1667, 0.6667, 0.4281], ["Ga", 0.3333, 1.0, 0.4281], ["Ga", 0.1667, 0.1667, 0.4281], ["Ga", 0.3333, 0.5, 0.4281], ["Ga", 0.5, 0.8333, 0.4281], ["Ga", 0.5, 0.3333, 0.4281], ["Ga", 0.6667, 0.6667, 0.4281], ["Ga", 0.8333, 1.0, 0.4281], ["Ga", 0.6667, 0.1667, 0.4281], ["Ga", 0.8333, 0.5, 0.4281], ["Ga", 0.0, 0.8333, 0.4281], ["Ga", 1.0, 0.3333, 0.4281], ["N", 0.0, 0.5, 0.4145], ["N", 0.1667, 0.8333, 0.4145], ["N", 0.0, 0.0, 0.4145], ["N", 0.1667, 0.3333, 0.4145], ["N", 0.3333, 0.6667, 0.4145], ["N", 0.3333, 0.1667, 0.4145], ["N", 0.5, 0.5, 0.4145], ["N", 0.6667, 0.8333, 0.4145], ["N", 0.5, 0.0, 0.4145], ["N", 0.6667, 0.3333, 0.4145], ["N", 0.8333, 0.6667, 0.4145], ["N", 0.8333, 0.1667, 0.4145], ["Ga", 0.0, 0.5, 0.3732], ["Ga", 0.1667, 0.8333, 0.3732], ["Ga", 0.0, 0.0, 0.3732], ["Ga", 0.1667, 0.3333, 0.3732], ["Ga", 0.3333, 0.6667, 0.3732], ["Ga", 0.3333, 0.1667, 0.3732], ["Ga", 0.5, 0.5, 0.3732], ["Ga", 0.6667, 0.8333, 0.3732], ["Ga", 0.5, 0.0, 0.3732], ["Ga", 0.6667, 0.3333, 0.3732], ["Ga", 0.8333, 0.6667, 0.3732], ["Ga", 0.8333, 0.1667, 0.3732], ["N", 0.1667, 0.6667, 0.3597], ["N", 0.3333, 1.0, 0.3597], ["N", 0.1667, 0.1667, 0.3597], ["N", 0.3333, 0.5, 0.3597], ["N", 0.5, 0.8333, 0.3597], ["N", 0.5, 0.3333, 0.3597], ["N", 0.6667, 0.6667, 0.3597], ["N", 0.8333, 1.0, 0.3597], ["N", 0.6667, 0.1667, 0.3597], ["N", 0.8333, 0.5, 0.3597], ["N", 0.0, 0.8333, 0.3597], ["N", 1.0, 0.3333, 0.3597], ["H", 0.3333, 1.0, 0.3381], ["H", 0.1667, 0.1667, 0.3381], ["H", 0.3333, 0.5, 0.3381], ["H", 0.5, 0.8333, 0.3381], ["H", 0.6667, 0.6667, 0.3381], ["H", 0.6667, 0.1667, 0.3381], ["H", 0.8333, 0.5, 0.3381], ["H", 0.0, 0.8333, 0.3381], ["H", 1.0, 0.3333, 0.3381], ["Ga", 0.9999, 0.5098, 0.001], ["Ga", 0.1705, 0.8419, 0.0012], ["Ga", 0.0056, 0.0113, 0.9986], ["Ga", 0.1722, 0.3493, 0.9997], ["Ga", 0.337, 0.6739, 0.0024], ["Ga", 0.3365, 0.1727, 0.0038], ["Ga", 0.5091, 0.5051, 0.9999], ["Ga", 0.6619, 0.8433, 0.9959], ["Ga", 0.4996, 0.0072, 0.0014], ["Ga", 0.6715, 0.3363, 0.9996], ["Ga", 0.8423, 0.676, 0.0025], ["Ga", 0.8403, 0.1748, 0.9979], ["N", 0.1665, 0.672, 0.0146], ["N", 0.3359, 0.0047, 0.0157], ["N", 0.1698, 0.18, 0.0133], ["N", 0.3433, 0.5076, 0.0138], ["N", 0.5025, 0.842, 0.0142], ["N", 0.5067, 0.3392, 0.0142], ["N", 0.6719, 0.6787, 0.0114], ["N", 0.8335, 0.0039, 0.0114], ["N", 0.6709, 0.1669, 0.0132], ["N", 0.834, 0.5033, 0.0151], ["N", 0.0063, 0.8477, 0.0144], ["N", 0.0029, 0.3433, 0.0131], ["Ga", 0.166, 0.6671, 0.0554], ["Ga", 0.3337, 0.9997, 0.056], ["Ga", 0.166, 0.1682, 0.0547], ["Ga", 0.3346, 0.5002, 0.0549], ["Ga", 0.5014, 0.835, 0.055], ["Ga", 0.502, 0.3348, 0.0551], ["Ga", 0.6671, 0.6691, 0.0539], ["Ga", 0.8327, 0.9999, 0.0534], ["Ga", 0.6676, 0.1665, 0.0545], ["Ga", 0.8333, 0.4996, 0.0555], ["Ga", 0.0012, 0.836, 0.0551], ["Ga", 0.0, 0.3344, 0.0545], ["N", 0.0, 0.5, 0.0684], ["N", 0.1667, 0.8333, 0.0684], ["N", 0.0, 0.0, 0.0684], ["N", 0.1667, 0.3333, 0.0684], ["N", 0.3333, 0.6667, 0.0684], ["N", 0.3333, 0.1667, 0.0684], ["N", 0.5, 0.5, 0.0684], ["N", 0.6667, 0.8333, 0.0684], ["N", 0.5, 0.0, 0.0684], ["N", 0.6667, 0.3333, 0.0684], ["N", 0.8333, 0.6667, 0.0684], ["N", 0.8333, 0.1667, 0.0684], ["Ga", 0.0, 0.5, 0.1097], ["Ga", 0.1667, 0.8333, 0.1097], ["Ga", 0.0, 0.0, 0.1097], ["Ga", 0.1667, 0.3333, 0.1097], ["Ga", 0.3333, 0.6667, 0.1097], ["Ga", 0.3333, 0.1667, 0.1097], ["Ga", 0.5, 0.5, 0.1097], ["Ga", 0.6667, 0.8333, 0.1097], ["Ga", 0.5, 0.0, 0.1097], ["Ga", 0.6667, 0.3333, 0.1097], ["Ga", 0.8333, 0.6667, 0.1097], ["Ga", 0.8333, 0.1667, 0.1097], ["N", 0.1667, 0.6667, 0.1232], ["N", 0.3333, 1.0, 0.1232], ["N", 0.1667, 0.1667, 0.1232], ["N", 0.3333, 0.5, 0.1232], ["N", 0.5, 0.8333, 0.1232], ["N", 0.5, 0.3333, 0.1232], ["N", 0.6667, 0.6667, 0.1232], ["N", 0.8333, 1.0, 0.1232], ["N", 0.6667, 0.1667, 0.1232], ["N", 0.8333, 0.5, 0.1232], ["N", 0.0, 0.8333, 0.1232], ["N", 1.0, 0.3333, 0.1232], ["Ga", 0.1667, 0.6667, 0.1646], ["Ga", 0.3333, 1.0, 0.1646], ["Ga", 0.1667, 0.1667, 0.1646], ["Ga", 0.3333, 0.5, 0.1646], ["Ga", 0.5, 0.8333, 0.1646], ["Ga", 0.5, 0.3333, 0.1646], ["Ga", 0.6667, 0.6667, 0.1646], ["Ga", 0.8333, 1.0, 0.1646], ["Ga", 0.6667, 0.1667, 0.1646], ["Ga", 0.8333, 0.5, 0.1646], ["Ga", 0.0, 0.8333, 0.1646], ["Ga", 1.0, 0.3333, 0.1646], ["N", 0.0, 0.5, 0.1781], ["N", 0.1667, 0.8333, 0.1781], ["N", 0.0, 0.0, 0.1781], ["N", 0.1667, 0.3333, 0.1781], ["N", 0.3333, 0.6667, 0.1781], ["N", 0.3333, 0.1667, 0.1781], ["N", 0.5, 0.5, 0.1781], ["N", 0.6667, 0.8333, 0.1781], ["N", 0.5, 0.0, 0.1781], ["N", 0.6667, 0.3333, 0.1781], ["N", 0.8333, 0.6667, 0.1781], ["N", 0.8333, 0.1667, 0.1781], ["Ga", 0.0, 0.5, 0.2194], ["Ga", 0.1667, 0.8333, 0.2194], ["Ga", 0.0, 0.0, 0.2194], ["Ga", 0.1667, 0.3333, 0.2194], ["Ga", 0.3333, 0.6667, 0.2194], ["Ga", 0.3333, 0.1667, 0.2194], ["Ga", 0.5, 0.5, 0.2194], ["Ga", 0.6667, 0.8333, 0.2194], ["Ga", 0.5, 0.0, 0.2194], ["Ga", 0.6667, 0.3333, 0.2194], ["Ga", 0.8333, 0.6667, 0.2194], ["Ga", 0.8333, 0.1667, 0.2194], ["N", 0.1667, 0.6667, 0.233], ["N", 0.3333, 1.0, 0.233], ["N", 0.1667, 0.1667, 0.233], ["N", 0.3333, 0.5, 0.233], ["N", 0.5, 0.8333, 0.233], ["N", 0.5, 0.3333, 0.233], ["N", 0.6667, 0.6667, 0.233], ["N", 0.8333, 1.0, 0.233], ["N", 0.6667, 0.1667, 0.233], ["N", 0.8333, 0.5, 0.233], ["N", 0.0, 0.8333, 0.233], ["N", 1.0, 0.3333, 0.233], ["H", 0.3333, 1.0, 0.2545], ["H", 0.1667, 0.1667, 0.2545], ["H", 0.3333, 0.5, 0.2545], ["H", 0.5, 0.8333, 0.2545], ["H", 0.6667, 0.6667, 0.2545], ["H", 0.6667, 0.1667, 0.2545], ["H", 0.8333, 0.5, 0.2545], ["H", 0.0, 0.8333, 0.2545], ["H", 1.0, 0.3333, 0.2545], ["N", 0.4287, 0.8956, 0.7712], ["O", 0.0004, 0.7105, 0.9163], ["Si", 0.8157, 0.977, 0.8835], ["Si", 0.5606, 0.0406, 0.7859], ["O", 0.3963, 0.6617, 0.8724], ["O", 0.4528, 0.0884, 0.8558], ["O", 0.6287, 0.6223, 0.7546], ["O", 0.1653, 0.6506, 0.6793], ["Si", 0.4185, 0.6031, 0.8422], ["O", 0.4777, 0.3895, 0.7231], ["O", 0.4093, 0.8251, 0.9144], ["O", 0.7505, 0.8401, 0.8399], ["Si", 0.0335, 0.7066, 0.9492], ["O", 0.5492, 0.5555, 0.9093], ["Si", 0.876, 0.6278, 0.6951], ["O", 0.8669, 0.8544, 0.735], ["O", 0.3261, 0.3079, 0.6773], ["O", 0.7461, 0.7418, 0.9412], ["O", 0.6776, 0.4069, 0.7536], ["O", 0.0897, 0.2291, 0.9171], ["O", 0.7489, 0.8396, 0.7868], ["O", 0.5807, 0.3463, 0.8733], ["O", 0.1836, 0.976, 0.6746], ["O", 0.9503, 0.9621, 0.8728], ["O", 0.3083, 0.0617, 0.9175], ["Si", 0.4646, 0.3729, 0.8577], ["N", 0.9612, 0.2681, 0.6776], ["Si", 0.3089, 0.0057, 0.9481], ["O", 0.7064, 0.3152, 0.9638], ["O", 0.6375, 0.83, 0.6875], ["O", 0.1911, 0.4083, 0.9615], ["Si", 0.4011, 0.121, 0.8261], ["O", 0.0526, 0.5561, 0.9569], ["N", 0.6683, 0.8178, 0.8926], ["N", 0.1305, 0.3811, 0.7744], ["O", 0.1155, 0.7754, 0.6351], ["O", 0.6975, 0.336, 0.6313], ["O", 0.4753, 0.923, 0.7116], ["Si", 0.1041, 0.3435, 0.7406], ["Si", 0.882, 0.8216, 0.8519], ["N", 0.158, 0.3244, 0.6332], ["La", 0.0247, 0.6268, 0.8447], ["N", 0.9844, 0.807, 0.8287], ["O", 0.8039, 0.3186, 0.7203], ["La", 0.314, 0.2743, 0.9253], ["O", 0.6388, 0.1654, 0.8986], ["Si", 0.7496, 0.3105, 0.7527], ["N", 0.4923, 0.7255, 0.8164], ["Si", 0.3528, 0.3972, 0.7066], ["O", 0.3236, 0.3091, 0.877], ["Si", 0.6189, 0.9168, 0.7125], ["Si", 0.7813, 0.1541, 0.8329], ["O", 0.8335, 0.6137, 0.6285], ["Si", 0.6469, 0.5739, 0.9369], ["O", 0.7176, 0.2467, 0.8452], ["La", 0.1036, 0.0055, 0.7332], ["O", 0.9953, 0.646, 0.7177], ["O", 0.1027, 0.4706, 0.7225], ["Si", 0.0062, 0.3186, 0.6449], ["Si", 0.0609, 0.8706, 0.6546], ["O", 0.7414, 0.5115, 0.9235], ["O", 0.0904, 0.935, 0.7758], ["Si", 0.6608, 0.8522, 0.813], ["O", 0.2488, 0.9944, 0.8204], ["Si", 0.8719, 0.2294, 0.7071], ["Si", 0.1277, 0.621, 0.713], ["Si", 0.0072, 0.3907, 0.7929], ["O", 0.7293, 0.582, 0.7094], ["La", 0.4346, 0.0941, 0.6696], ["O", 0.0688, 0.0826, 0.8178], ["O", 0.2716, 0.4751, 0.8313], ["Si", 0.8595, 0.5995, 0.899], ["Si", 0.3056, 0.3201, 0.6433], ["O", 0.3398, 0.1465, 0.9661], ["La", 0.3146, 0.6402, 0.7827], ["O", 0.7387, 0.0716, 0.7023], ["O", 0.0273, 0.0496, 0.9604], ["N", 0.5328, 0.5486, 0.8533], ["O", 0.4445, 0.4662, 0.6317], ["O", 0.5366, 0.4852, 0.9612], ["Si", 0.7301, 0.7948, 0.7539], ["N", 0.3346, 0.6881, 0.9632], ["O", 0.6533, 0.1465, 0.7599], ["Si", 0.5976, 0.2071, 0.8699], ["O", 0.0859, 0.5504, 0.8053], ["O", 0.4459, 0.9795, 0.9597], ["Si", 0.3669, 0.8989, 0.7389], ["O", 0.8294, 0.1002, 0.8614], ["N", 0.4888, 0.0016, 0.6375], ["N", 0.6725, 0.019, 0.8108], ["O", 0.6682, 0.8216, 0.6305], ["O", 0.8964, 0.6575, 0.9675], ["O", 0.2119, 0.5607, 0.914], ["Si", 0.6316, 0.6528, 0.8809], ["La", 0.8109, 0.3101, 0.9265], ["Si", 0.8328, 0.4783, 0.6413], ["O", 0.8767, 0.1866, 0.6273], ["O", 0.9555, 0.2038, 0.7331], ["N", 0.8021, 0.6774, 0.8754], ["O", 0.8469, 0.498, 0.675], ["La", 0.8215, 0.9916, 0.6587], ["O", 0.6317, 0.8567, 0.7423], ["La", 0.4641, 0.6719, 0.6583], ["O", 0.2492, 0.7285, 0.7342], ["Si", 0.452, 0.8373, 0.9475], ["O", 0.4086, 0.274, 0.8292], ["N", 0.1725, 0.8534, 0.9609], ["Si", 0.1488, 0.643, 0.6448], ["Si", 0.9723, 0.1289, 0.9397], ["O", 0.0003, 0.9455, 0.6331], ["O", 0.2157, 0.3024, 0.7266], ["O", 0.3238, 0.1917, 0.631], ["N", 0.6145, 0.8681, 0.9564], ["Si", 0.2014, 0.5489, 0.9481], ["O", 0.5081, 0.1376, 0.8015], ["O", 0.9366, 0.2753, 0.8198], ["Si", 0.6291, 0.5, 0.7359], ["O", 0.2034, 0.729, 0.8739], ["O", 0.3063, 0.9973, 0.7298], ["La", 0.1211, 0.2405, 0.849], ["O", 0.3821, 0.5499, 0.7008], ["Si", 0.7075, 0.8584, 0.9286], ["Si", 0.3036, 0.6992, 0.8928], ["N", 0.9964, 0.48, 0.6334], ["O", 0.8953, 0.488, 0.8854], ["N", 0.2892, 0.6604, 0.63], ["O", 0.9319, 0.7709, 0.6765], ["N", 0.8357, 0.022, 0.9186], ["O", 0.9026, 0.2011, 0.9602], ["Si", 0.0917, 0.9529, 0.8094], ["O", 0.8739, 0.3752, 0.7755]]}, "definitions": "The barrier for holes is the channel's valence edge less the insulator's, and that for electrons is the insulator's conduction edge less the channel's. By our own rule, the glass's valence edge passes over one filled level for every 20 anions, which in oxides usually puts it 0.2 to 0.7 eV under the highest, and with nitrogen can put it further. Its conduction edge passes over up to as many empty levels that are spread over fewer than ten atoms.", "run_times": ["r²SCAN and HSE06 on the channel's crystal (4 atoms): 11 s on 16 vCPUs (Intel Xeon).", "melt, quench and vibrations of the glass with PET-MAD, 6 runs (109 atoms): 843 to 1,256 s each on 4 vCPUs (Intel Xeon).", "r²SCAN relaxation of the glass in the DFT code, 6 runs (109 atoms): 175 to 300 s each on 16 vCPUs (AMD EPYC, Intel Xeon).", "levels of the glass in the DFT code, once with HSE06 and twice with dielectric-dependent PBE0, 6 runs (109 atoms): 195 to 388 s each on 16 vCPUs (AMD EPYC, Intel Xeon).", "melt and quench of the insulator on the channel with PET-MAD, 10 runs (299 atoms): 938 to 2,266 s each on 16 vCPUs (AMD EPYC, Intel Xeon).", "r²SCAN relaxation of the stack in the DFT code, 10 runs (389 atoms): 418 to 1,107 s each on 16 vCPUs (AMD EPYC, Intel Xeon)."]}